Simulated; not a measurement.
{"formula": "Sc3Zn4Sn2", "space_group": "C2/m", "property": "plasma frequency and Fermi velocity", "method": {"name": "r²SCAN", "program": "The DFT code and BoltzTraP2 26.3.1", "known_error": "In our tests on 28 metals, its plasma frequencies missed the measured ones by 13% in the median and were mostly too high, most of all in the magnets Fe and FeSn, at 1.7 and 2.6 times the measured."}, "notes": ["BoltzTraP2 interpolated the bands from 2573 irreducible k-points. The sums over the Fermi surface are at 300 K, without spin–orbit coupling. The plasma frequency is Drude's, unscreened. All electrons are taken to have one mean free path λ, which isn't calculated. Correlations that make electrons heavier are left out."], "values": {"plasma_frequency_eV": 3.64, "rms_fermi_velocity_1e5_m_per_s": 4.58, "resistivity_times_mean_free_path_1e-16_ohm_m2": 18.1, "lowest_plasma_frequency_eV": 3.21, "highest_plasma_frequency_eV": 4.08, "resistivity_times_mean_free_path_along_best_axis_1e-16_ohm_m2": 15.0, "resistivity_times_mean_free_path_along_worst_axis_1e-16_ohm_m2": 22.8}, "structure": {"cell": {"a": 10.281, "b": 4.431, "c": 8.343, "beta": 115.74}, "sites": [["Sc", "2a", 0, 0, 0], ["Sc", "4i", 0.3346, 0, 0.3294], ["Zn", "4i", 0.03, 0, 0.3748], ["Zn", "4i", 0.2569, 0, 0.9401], ["Sn", "4i", 0.384, 0, 0.7219]], "relaxed_in": "r²SCAN", "starting_structure": "a calculated one from the Alexandria database"}, "ground_state": {"method": "r²SCAN", "program": "dft", "energy_above_hull_meV_per_atom": 12, "magnetic_order": "none"}, "notes_on_the_results": {"notes": ["The plasma frequency is 4.08 eV at 10° from the normal to the bc plane, 3.57 along b and 3.21 at 10° from c, with a root mean square of 3.64. On their own k-mesh, these sums have 0.46 states per eV and atom at the Fermi level.", "The resistivity times λ is 15.0 × 10⁻¹⁶ Ω m² at 11° from the normal to the bc plane, 18.3 along b and 22.8 at 11° from c, with a harmonic mean of 18.1."]}, "run_times": {"this_property": ["r²SCAN single point with band energies, 7 runs (9 atoms, 288 k-points): from 9 s (bands at 124 k-points) to 47 s (bands at 2,573 k-points) on 16 vCPUs (AMD EPYC), summing to 2.3 min.", "BoltzTraP2, band interpolation and Boltzmann transport, 4 runs (9 atoms): from 4 s (5 bands, 124 irreducible k-points) to 47 s (6 bands, 2,573 irreducible k-points) on 4 vCPUs (AMD EPYC), summing to 61 s.", "Together these used 40 vCPU-minutes."]}}